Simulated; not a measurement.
{"fragment": "CHCCHCHCC", "formula": "C6H3", "face": "Mo(111)", "about": "Part of a network of reactions for the thermal atomic layer deposition of Mo on itself. The slab was cut from the crystal at rev-vdW-DF2's lattice (a = 3.149 Å), and is 9.7 Å thick, with its lowest 50% of atoms held. In rev-vdW-DF2 its surface energy is 8% above that of the lowest face that was tried, (110). In rev-vdW-DF2's tests of this slab with Cl, CO and an adatom, a finer k-mesh than the energies' moved an energy of adsorption by up to 0.03 eV (1.5%), a wider cell (where the site was the same) by 0.010 eV (0.6%), and more held layers by 0.06 eV (3.7%), where the percentages are of those energies' mean size.", "method": "Plane-wave PAW DFT. rev-vdW-DF2 made the structures and vibrations, from starts that learned potentials proposed, and r²SCAN+rVV10, optB88-vdW and RPBE are single points on those structures. optB88-vdW is close kin to rev-vdW-DF2, so their agreement shows little, and RPBE has no dispersion, so it binds large fragments too weakly. A star marks what is adsorbed. Each fragment is alone in its cell on a clean face, where a film that grows is crowded and rough. Energies are electronic, with no zero-point energy unless they say so. The slab is Mo84, with its lowest 42 atoms held, in a cell of 1.20 nm² by 25 Å, with a dipole correction. Its k-mesh is 2×2 shifted for structures and 3×3 shifted for energies, which are extrapolated from a Gaussian smearing of 0.2 eV. Each energy had a search for lower electronic states. rev-vdW-DF2's also tested for a magnet, and the other methods have spin only where it found one. Free molecules and solids were relaxed in rev-vdW-DF2 too, in cells and meshes of their own, and each method has one cutoff for them and the slab. Atoms count as bonded within 1.22 times the sum of their covalent radii plus 0.1 Å, and hollows of different stacking aren't told apart. Wavenumbers are with the slab held still, so by the reduced mass the stretch of a bond to one of its atoms is too low, by up to about half where that atom is much the lighter.", "search": "The learned potential PET-MAD relaxed 112 starts, which were made by docking it at random sites. It then tried 96 changes to the lowest. Another learned potential relaxed 144 more starts. DFT relaxed 2 of the proposed structures.", "known_errors": ["Against 9 binding energies of H, O and small molecules on Ru, Rh and Ir, derived from measurements, the mean absolute error was 0.33 eV (29% of the mean size) in rev-vdW-DF2, 0.49 (43%) in r²SCAN+rVV10, 0.33 (29%) in optB88-vdW and 0.29 (25%) in RPBE. In rev-vdW-DF2, all of them were too strong. RPBE's error is mostly that of NH₃ and two alkanes, which it binds too weakly or not at all. In rev-vdW-DF2, 7 differences between them of over 0.2 eV (0.61 on average) were 25% off, and 100% had the right sign. So rev-vdW-DF2 missed our pass mark (0.2 eV and 25%, with differences under 50% off and 85% right in sign). Trends between faces are barely tested. No measured case had a halogen, a precursor or a large ligand, or was on Mo or a compound.", "A random 75 early fragments were searched again, about three times as hard and from another seed. In rev-vdW-DF2 that found a state over 0.1 eV lower (3% of a mean formation energy) in 6 of them, by at most 0.8 eV. The larger ones among them had had about 50 to 65 starts on PET-MAD, where later ones have 112."], "first_starts_that_became_something_else_on_PET-MAD": {"CHCCCHCC* + H*": 1, "cyclo[CCH(CHCC)CH]*": 1, "cyclo[C(CH)CCCHCH]*": 1, "CHCHCCH* + C2*": 1}, "formation_energy_eV": {"reaction": "6 CH4(g) → CHCCHCHCC* + 10.5 H2(g)", "rev-vdW-DF2": 4.39, "r²SCAN+rVV10": 5.07, "optB88-vdW": 4.71, "RPBE": 6.65, "range": "2.26 eV, 43% of their mean size (0.68 eV without RPBE)", "signs": "agree"}, "in_rev-vdW-DF2": {"bonded": "C to 4 Mo (×4); C to 1 Mo (×2)", "bonds_to_the_slab_Å": {"C1–Mo(s)": [2.17, 2.21, 2.21, 2.25], "C2–Mo(s)": [2.28, 2.29, 2.44, 2.53], "C3–Mo(s)": [2.31], "C5–Mo(s)": [2.31], "C7–Mo(s)": [2.21, 2.34, 2.44, 2.49], "C8–Mo(s)": [2.27, 2.28, 2.3, 2.44]}, "own_bonds_Å": {"C1–C2": 1.45, "C2–C3": 1.45, "C3–H4": 1.09, "C3–C5": 1.43, "C5–H6": 1.1, "C5–C7": 1.45, "C7–C8": 1.48, "C8–H9": 1.13}, "bader_charge_e": -2.89, "bader_charges_e": {"C1": -0.9, "C2": -0.52, "C3": -0.14, "H4": 0.04, "C5": -0.15, "H6": 0.03, "C7": -0.53, "C8": -0.71, "H9": -0.02}, "work_function_eV": {"clean": 4.27, "with_it": 4.13}, "d_band_centre_of_the_bonded_atoms_when_clean_eV": -0.17, "largest_move_of_a_slab_atom_Å": 0.15, "wavenumbers_cm-1": "228 256 303 322 335 353 381 394 420 463 521 546 687 696 750 804 852 943 1061 1069 1136 1173 1318 1335 2591 3024 3046", "poses_and_their_eV_above_it_on_the_structures_mesh": [["C to 4 Mo (×4); C to 1 Mo (×2)", 0.0], ["C to 4 Mo (×2); C to 1 Mo (×2); C to 2 Mo (×2)", 0.58]], "structure_Å": "C1 0.00 0.00 0.51; C2 1.33 0.52 0.78; C3 2.24 0.15 1.85; H4 1.90 -0.49 2.66; C5 3.58 0.65 1.86; H6 4.24 0.37 2.69; C7 4.07 1.49 0.78; C8 5.47 1.95 0.69; H9 6.07 1.61 1.59; Mo(s) 0.89 -0.22 -1.50; Mo(s) -1.79 0.33 -0.66; Mo(s) -0.01 2.21 0.04; Mo(s) -0.77 -2.03 0.07; Mo(s) 2.48 1.83 -0.71; Mo(s) 3.38 -0.79 0.06; Mo(s) 5.02 1.22 -1.45; Mo(s) 4.21 3.71 0.04; Mo(s) 6.73 3.27 -0.68; Mo(s) 7.50 0.75 0.06"}, "run_times": ["a search for a fragment's poses with the learned potential PET-MAD (93 atoms): 713 s on 16 vCPUs (Intel Xeon).", "relaxations with a learned potential, and not DFT (93 atoms): 25 s on one shared H100.", "rev-vdW-DF2 relaxation of a slab, 3 runs (84 to 93 atoms): 71 to 130 s each on 16 vCPUs (AMD EPYC, Intel Xeon).", "rev-vdW-DF2 single point on a slab, with a search for lower electronic states, 3 runs (84 to 93 atoms): 55 to 929 s each on 16 vCPUs (AMD EPYC, Intel Xeon).", "r²SCAN+rVV10 single point on a slab, with a search for lower electronic states, 2 runs (84 to 93 atoms): 183 to 1,679 s each on 16 vCPUs (AMD EPYC, Intel Xeon).", "optB88-vdW single point on a slab, with a search for lower electronic states, 2 runs (84 to 93 atoms): 81 to 234 s each on 16 vCPUs (Intel Xeon).", "RPBE single point on a slab, with a search for lower electronic states, 2 runs (84 to 93 atoms): 61 to 168 s each on 16 vCPUs (AMD EPYC, Intel Xeon).", "rev-vdW-DF2 force constants of an adsorbate by finite differences in the DFT code, 2 runs (93 atoms): 633 to 855 s each on 16 vCPUs (AMD EPYC, Intel Xeon)."]}